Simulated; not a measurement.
{"formula": "Ba2Co3N2", "space_group": "Cmce", "property": "band gap", "method": {"name": "HSE06, without phonons or spin–orbit coupling", "program": "dft", "known_error": "In our tests on 44 magnetic insulators of 3d metals, HSE06 missed the measured gap, mostly an edge of absorption, by 0.7 eV on average, and was usually too wide."}, "notes": ["Whether the gap is direct is judged in the zone of the magnetic cell, which is twice as large as the crystal's primitive cell and folds its bands.", "HSE06 can open a false gap in a magnetic chalcogenide, pnictide or intermetallic compound of V, Cr, Fe, Co or Ni that is really a metal, or make a real gap far too wide: in one of our tests three times the measured one.", "The remaining notes are on the crystal's structure and ground state.", "r²SCAN can choose the wrong magnetic order, or give one to a crystal that really has none.", "r²SCAN puts the magnetic metals Cr, Fe and Co too low in energy beside many of their compounds, so this crystal's energy above the hull may be too high."], "caution": "The crystal's structure or ground state is in some doubt; see the notes after the results.", "structure": {"cell": {"a": 7.148, "b": 10.497, "c": 7.323}, "sites": [["Ba", "8f", 0, 0.1703, 0.4115], ["Co", "4a", 0, 0, 0], ["Co", "8e", 0.25, 0.4337, 0.25], ["N", "8f", 0, 0.0693, 0.764]], "relaxed_in": "r²SCAN", "starting_structure": "a guess, made by putting other elements into another crystal's structure, and relaxing or resizing it with learned potentials"}, "values": {"band_gap_eV": 0.11, "gap_type": "indirect", "least_direct_gap_eV": 0.17}, "ground_state": {"method": "r²SCAN", "program": "dft", "energy_above_hull_meV_per_atom": 89, "band_gap_eV": 0.16, "magnetic_order": "antiferromagnetic"}, "notes_on_the_results": {"notes": ["The remaining notes are on the crystal's structure and ground state.", "In its magnetic order, a distortion strains the crystal by up to 0.9% and shifts atoms by up to 0.09 Å, which is averaged out in the structure that is given.", "Calculated moments can open a gap as narrow as this crystal's in one that is really a metal, as r²SCAN's do in TaSe₂, though a real gap may also be wider."]}, "run_times": {"this_property": ["HSE06 single point with band energies, 4 runs (28 atoms, 18 k-points, spin-polarised): from 91 s to 1.8 min (both of those: bands at 8 k-points) on 32 vCPUs (AMD EPYC), summing to 6.5 min.", "PBEsol+U single point, 3 runs (28 atoms, 6 k-points, spin-polarised): 19 to 88 s each on 4 vCPUs (AMD EPYC), summing to 2.2 min.", "PBEsol+U search for the lowest filling of the orbitals (28 atoms, 6 k-points, spin-polarised, light settings): 9.6 min on 4 vCPUs (AMD EPYC).", "Together these used 4.3 vCPU-hours."]}}